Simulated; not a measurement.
{"formula": "Ba4AgAuO6", "space_group": "Cmcm", "property": "Seebeck coefficient against doping and temperature", "of": {"carriers": "holes"}, "method": {"name": "Boltzmann equation at a constant relaxation time, on HSE06's bands with spin–orbit coupling, as our own script fitted them to its levels and r²SCAN's", "program": "The DFT code and BoltzTraP2 26.3.1", "known_error": "In our only tests with gaps over 1 eV in r²SCAN, on three oxides and TiCoSb, whose gaps reach 2.2 eV, it fell short of all 14 measured coefficients, typically by a third."}, "notes": ["BoltzTraP2 interpolated the bands from 242 k-points that symmetry leaves distinct, and misses further points near the edges by about 2 meV.", "Each mass is that of one parabolic band with as many holes and the same conductivity or Seebeck coefficient.", "The values without an axis are for grains of all orientations side by side.", "While one sign of carrier conducts, the coefficient depends on how the relaxation time changes with energy, and not on its length. The second set of values has scattering in proportion to the density of states, which in doped crystals missed measurements by more, nearly always falling short, and sometimes had the wrong sign.", "The highest power factor is sought among the dopings of 10¹⁷ to 10²¹ per cm³ that give the coefficient the carriers' own sign, and leave the Fermi level within 0.5 eV of the gap.", "Doping only moves the Fermi level in the static crystal's bands, which is crude at 10²¹ per cm³. Phonon drag and polarons are left out, and whether the crystal can be so doped or so heated isn't calculated.", "The remaining notes are on the crystal's structure and ground state.", "r²SCAN puts Cu's and Ag's filled d levels too high, so such a compound's gap is typically 0.8 to 1.5 eV too narrow, and can close."], "caution": "Some of these results are doubtful; see the notes after them.", "structure": {"cell": {"a": 13.258, "b": 5.807, "c": 11.431}, "sites": [["Ag", "4c", 0, 0.4052, 0.25], ["Ba", "8e", 0.3536, 0, 0], ["Ba", "8g", 0.1457, 0.9338, 0.25], ["Au", "4a", 0, 0, 0], ["O", "8e", 0.1538, 0, 0], ["O", "8f", 0, 0.27, 0.6089], ["O", "8g", 0.1598, 0.4022, 0.25]], "relaxed_in": "r²SCAN", "starting_structure": "a measured one from the Crystallography Open Database"}, "values": {"net_doping_per_cm3": [1e+18, 1e+19, 1e+20, 1e+21], "seebeck_coefficient_microvolt_per_K": {"300 K": [547, 350, 166, 56], "600 K": [643, 446, 253, 99], "900 K": [702, 503, 308, 134]}, "seebeck_coefficient_with_scattering_by_density_of_states_microvolt_per_K": {"300 K": [489, 293, 116, 9], "600 K": [578, 380, 188, 51], "900 K": [638, 440, 246, 92]}, "seebeck_coefficient_by_axis_microvolt_per_K": {"a": {"300 K": [550, 353, 170, 61], "600 K": [650, 452, 260, 102], "900 K": [704, 505, 310, 128]}, "b": {"300 K": [540, 344, 161, 41], "600 K": [632, 434, 241, 79], "900 K": [686, 488, 292, 117]}, "c": {"300 K": [553, 356, 168, 67], "600 K": [652, 454, 262, 115], "900 K": [715, 517, 322, 149]}}, "conductivity_over_relaxation_time_1e18_per_ohm_m_s": {"300 K": [0.029, 0.29, 2.8, 19], "600 K": [0.024, 0.24, 2.3, 18], "900 K": [0.02, 0.2, 2.0, 16]}, "conductivity_over_relaxation_time_by_axis_1e18_per_ohm_m_s": {"a": {"300 K": [0.017, 0.17, 1.7, 13], "600 K": [0.015, 0.15, 1.4, 12], "900 K": [0.013, 0.12, 1.2, 10]}, "b": {"300 K": [0.038, 0.38, 3.5, 22], "600 K": [0.029, 0.29, 2.8, 19], "900 K": [0.023, 0.23, 2.2, 16]}, "c": {"300 K": [0.033, 0.33, 3.3, 23], "600 K": [0.029, 0.29, 2.8, 23], "900 K": [0.025, 0.25, 2.5, 22]}}, "fermi_level_below_the_valence_band_top_eV": {"300 K": [-0.1, -0.04, 0.04, 0.19], "600 K": [-0.26, -0.14, -0.01, 0.17], "900 K": [-0.45, -0.27, -0.09, 0.14]}, "conductivity_mass_in_electron_masses": {"300 K": [0.96, 0.96, 1.0, 1.5], "600 K": [1.2, 1.2, 1.2, 1.6], "900 K": [1.4, 1.4, 1.4, 1.8]}, "seebeck_mass_in_electron_masses": {"300 K": [1.5, 1.5, 1.5, 1.9], "600 K": [1.6, 1.6, 1.6, 1.8], "900 K": [1.7, 1.7, 1.7, 1.7]}, "highest_power_factor_over_relaxation_time_1e10_W_per_m_K2_s": {"300 K": 7.8, "600 K": 19, "900 K": 30}, "doping_at_that_power_factor_per_cm3": {"300 K": 1e+20, "600 K": 4e+20, "900 K": 7e+20}, "seebeck_coefficient_at_that_power_factor_microvolt_per_K": {"300 K": 147, "600 K": 150, "900 K": 162}, "gap_of_these_bands_eV": 3.09}, "ground_state": {"method": "r²SCAN", "program": "dft", "energy_above_hull_meV_per_atom": 0, "magnetic_order": "none"}, "notes_on_the_results": {"notes": ["The bands are r²SCAN's, corrected by a fit to HSE06's own levels at 48 k-points. Near the edges the fit misses a point that is left out of it by about 14 meV, on average.", "The bands have a gap of 3.09 eV, against a gap of 2.25 eV in r²SCAN with spin–orbit coupling.", "Within 0.3 eV of their top, the valence bands have maxima at a point near k = (0.01, 0.24, 0) (2 valleys). Here k is in the reciprocal axes of the conventional cell. Near the conduction band's bottom the fit misses one of HSE06's own levels by 54 meV. Valleys with a barrier of under 15 meV between them count as one."]}, "run_times": {"this_property": ["r²SCAN+SOC single point with band energies, 7 runs (24 atoms, 24 k-points): from 24 s (bands at 6 k-points) to 84 s (bands at 63 k-points) on 16 vCPUs (AMD EPYC), summing to 6.7 min.", "Gaussian-process model of a hybrid's correction to the bands, 4 runs: 1 to 3 s each on 4 vCPUs (AMD EPYC), summing to 8 s.", "HSE06+SOC single point with band energies, 7 runs (24 atoms, 12 k-points, bands at 6 k-points, light settings): 85 s to 2.1 min each on 32 vCPUs (AMD EPYC), summing to 12 min.", "BoltzTraP2, band interpolation and Boltzmann transport (24 atoms, 18 bands, 242 irreducible k-points): 5 s on 4 vCPUs (AMD EPYC).", "BoltzTraP2, band interpolation and search for valleys (24 atoms, 18 bands, 242 irreducible k-points): 3 s on 4 vCPUs (AMD EPYC).", "Together these used 8.5 vCPU-hours."]}}